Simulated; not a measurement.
{"formula": "Sr2P7Cl", "space_group": "C2/c", "property": "orbital make-up of the electronic states", "method": {"name": "r²SCAN+rVV10, with Löwdin's projections of the states", "program": "our DFT code", "known_error": "In our tests on 61 crystals, our DFT code and VASP agreed within 0.05 eV on a centre and 1 point on a share nine times in ten, but another choice of orbitals often changes a share by 10 to 60% of itself, and typically moves a centre by 0.1 eV, or by 0.3 for an early metal's d and 0.7 for a metal's p."}, "notes": ["Our DFT code projects the states on free atoms' orbitals, made orthogonal by Löwdin's method, and our own script averages over energy, so counts and shares are approximate.", "A shell's centre is the mean energy of the middle 80% of its filled states, over all its element's atoms, and its marks are the means around their 10% and 90% points. Its count includes its share of the bonds, so a formally empty shell has one too.", "Energies are from the valence-band top, and states are counted down to −17 eV. A shell may have gaps between its marks, so its centre is a mean and needn't be a level. Weight in a distant band can pull a mark far out, and the centre too.", "The shares of the highest filled and the lowest empty state are means over any states that are degenerate with them. Those within 0.3 eV can differ, since a flatter band nearby can outweigh that state.", "The rest of the states lies in shells that aren't named, such as most elements' outer s, or in no orbital, as between the atoms. Most metals' empty p shells aren't projected on, so their neighbours' counts and shares take in part of that weight.", "The empty d shell of Sr is projected on for the shares, and not for the counts.", "The d shell of Sr is wide enough to take in part of the neighbours' states, so its weight in the filled states can be too high.", "The remaining notes are on the crystal's structure and ground state.", "The gap in r²SCAN+rVV10 is typically 20 to 30% too narrow, by our tests."], "caution": "The crystal's structure or ground state is in some doubt; see the notes after the results.", "values": {"filled_shells": {"P 3p": {"electrons_per_atom": 3.6, "centre_eV": null, "lower_mark_eV": null, "upper_mark_eV": -0.5}, "Cl 3p": {"electrons_per_atom": 5.8, "centre_eV": -3.74, "lower_mark_eV": -4.4, "upper_mark_eV": -3.0}}, "shares_within_0.3_eV_of_the_valence_band_top_percent": {"P 3p": 87, "Sr 4d": 7, "Cl 3p": 1, "the rest": 6}, "shares_within_0.3_eV_of_the_conduction_band_bottom_percent": {"P 3p": 52, "Sr 4d": 21, "Cl 3p": 1, "the rest": 26}, "shares_of_the_highest_filled_state_percent": {"P 3p": 89, "Sr 4d": 6, "the rest": 5}, "shares_of_the_lowest_empty_state_percent": {"P 3p": 44, "Sr 4d": 27, "Cl 3p": 1, "the rest": 28}}, "structure": {"cell": {"a": 14.609, "b": 12.226, "c": 22.337, "beta": 103.86}, "sites": [["Sr", "4e", 0, 0.1399, 0.25], ["Sr", "4e", 0, 0.7152, 0.25], ["Sr", "8f", 0.0876, 0.201, 0.946], ["Sr", "8f", 0.1561, 0.4894, 0.6062], ["Sr", "8f", 0.2283, 0.4923, 0.3881], ["P", "8f", 0.0176, 0.3038, 0.0818], ["P", "8f", 0.0528, 0.0521, 0.4424], ["P", "8f", 0.0748, 0.3087, 0.5106], ["P", "8f", 0.0772, 0.1392, 0.0867], ["P", "8f", 0.0863, 0.2892, 0.3626], ["P", "8f", 0.1115, 0.1352, 0.668], ["P", "8f", 0.1537, 0.1622, 0.507], ["P", "8f", 0.1553, 0.1298, 0.8269], ["P", "8f", 0.1606, 0.1487, 0.4077], ["P", "8f", 0.167, 0.0294, 0.7478], ["P", "8f", 0.1692, 0.2853, 0.2414], ["P", "8f", 0.1804, 0.4604, 0.2447], ["P", "8f", 0.1962, 0.2762, 0.6989], ["P", "8f", 0.2251, 0.2745, 0.807], ["Cl", "8f", 0.0362, 0.4057, 0.866], ["Cl", "8f", 0.2151, 0.3891, 0.0032]], "relaxed_in": "r²SCAN+rVV10", "starting_structure": "a calculated one from the Materials Project"}, "ground_state": {"method": "r²SCAN+rVV10", "program": "our DFT code", "energy_above_hull_meV_per_atom": 2, "magnetic_order": "none"}, "notes_on_the_results": {"notes": ["Part of P 3p lies far down, among the s bands, which pull its lower mark down to −9.0 eV, and can pull its centre too, which comes out at −3.07 eV, so neither is given as a value.", "The remaining notes are on the crystal's structure and ground state.", "Learned potentials relaxed some other structures of this formula and put them higher, and DFT didn't calculate them, so one may still be lower."]}, "run_times": {"this_property": ["Our DFT code, r²SCAN+rVV10 single point with density of states, 2 runs (80 atoms, 3×3×3 k-mesh, 108-point k-mesh for the density of states): 7.7 to 12 min each on 16 vCPUs.", "Of these, the runs added for the analysis of the shells (methods run: r²SCAN+rVV10) used 2.1 vCPU-hours.", "Of these, the runs added for the analysis of the band edges (methods run: r²SCAN+rVV10) used 3.2 vCPU-hours.", "A calculation may also rest on runs that weren't added for it."]}}